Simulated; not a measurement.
{"formula": "Sb2O3", "space_group": "C2/m", "property": "band gap", "method": {"name": "HSE06, without phonons or spin–orbit coupling, but for the values that name the coupling", "program": "dft", "known_error": "In our tests on 31 oxides and halides of Zn, Cd, Ga, In, Ge, Sn or Sb, HSE06's gap was nearly always narrower than the measured one, by 0.55 eV on average."}, "notes": ["HSE06's band edges were sought on its k-mesh, at points where the ground state's bands lie at or near their edges, and where its own levels pointed to a narrower gap. So a place that symmetry doesn't fix is usually taken from those bands, and is only rough.", "The change that spin–orbit coupling makes to the gap is from HSE06 made self-consistent with it.", "Coordinates of k are in the reciprocal axes of the conventional cell."], "values": {"band_gap_eV": 3.88, "gap_type": "indirect", "valence_top_at": "near k = (0.95, 0.36, −0.49)", "conduction_bottom_at": "near k = (0.44, 0.4, 0.44)", "least_direct_gap_eV": 4.01, "least_direct_gap_at": "near k = (0.51, 0.35, −0.46)", "band_gap_with_spin_orbit_eV": 3.86, "least_direct_gap_with_spin_orbit_eV": 3.98}, "measured": ["Measured on Sb2O3 (senarmontite, Fd-3m): band gap 4.2 eV.", "Measured on Sb2O3 (phase not stated): band gap 4.2 eV.", "Measured on Sb2O3 (Pccn): optical gap 3.32 eV (taking the transition as direct, at an unstated temperature, by diffuse reflectance, on a powder).", "Measured on Sb2O3 (orthorhombic, Pccn): optical gap 3.3 eV.", "Measured on Sb2O3 (Fd-3m): optical gap 4.0 eV (roughly, for indirect transitions, at an unstated temperature, by optical measurements)."], "structure": {"cell": {"a": 14.536, "b": 4.136, "c": 5.848, "beta": 99.98}, "sites": [["Sb", "4i", 0.1013, 0, 0.3122], ["Sb", "4i", 0.3488, 0, 0.2304], ["O", "4i", 0.1511, 0, 0.6527], ["O", "4i", 0.2127, 0, 0.1694], ["O", "4i", 0.3798, 0, 0.5822]], "relaxed_in": "r²SCAN+rVV10", "starting_structure": "a calculated one from the Alexandria database"}, "ground_state": {"method": "r²SCAN+rVV10", "program": "dft", "energy_above_hull_meV_per_atom": 36, "band_gap_eV": 3.21, "band_gap_with_spin_orbit_eV": 3.19, "magnetic_order": "none"}, "notes_on_the_results": {"notes": ["At their nearest, the two edges' k-points lie 0.26 Å⁻¹ apart.", "The remaining notes are on the crystal's structure and ground state.", "The crystal's relaxation began in space group P-1 with 10 atoms in the primitive cell, and ended within 0.03 Å of the higher symmetry of space group C2/m.", "The crystal lies 36 meV per atom above another structure of this formula, a measured one (COD 9007587) in space group Pccn, whose strongest bonds, judged by their lengths, form a three-dimensional network.", "Another structure of this formula, a measured one (COD 9007609) in space group Fd-3m, made of separate Sb₄O₆ molecules, lies 32 meV per atom below the crystal."]}, "run_times": {"this_property": ["HSE06 single point with band energies, 2 runs (10 atoms): 16 s (40 k-points, bands at 11 k-points) and 17 s (24 k-points, bands at 3 k-points) on 16 vCPUs (Intel Xeon).", "HSE06+SOC single point with band energies (10 atoms, 24 k-points, bands at 3 k-points): 54 s on 16 vCPUs (Intel Xeon).", "Together these used 23 vCPU-minutes."]}}